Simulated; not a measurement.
{"formula": "MnZnSn4", "space_group": "I4/mcm", "property": "electric field gradients and quadrupole couplings", "method": {"name": "r²SCAN", "program": "dft", "known_error": "In our tests on 74 crystals, none a known magnet or with a U, 83 quadrupole couplings lay typically 10% from the measured ones, but small ones can be far off, and in four salts with nearly degenerate d orbitals Fe's Mössbauer splittings were mostly 1.6 to 3 times too large."}, "notes": ["The gradients are for atoms at rest. Vzz is the tensor's principal value of largest size. A coupling is the size of eQVzz/h, for the isotope's tabulated quadrupole moment Q (Stone, IAEA, INDC(NDS)-0833, 2021).", "Spin–orbit coupling is left out, which can move the gradients at and beside Sn. In our tests it moved some heavy elements' by next to nothing, and Bi's in Bi₂Se₃ by over half.", "The gradients are those of the magnetic state, whose order, uneven filling of the orbitals or slight distortion can give a site a gradient or an asymmetry that the structure's symmetry forbids. Where it makes a site's atoms differ, the largest is given. An NQR line leaves out the hyperfine field of that order, which would split it.", "The remaining notes are on the crystal's structure and ground state.", "r²SCAN puts grey tin, the reference for Sn, about 0.1 eV per atom too far below white tin, the metal (against the real difference in Mehl et al., arXiv:2010.07168). So a metal's formation energy can be about 0.1 eV too high for each Sn atom, as our fit to measured intermetallics also finds, with a wide scatter. That changes its energy above the hull only where elemental Sn is a competing phase.", "r²SCAN can give a metal moments that are too large, or that the real one lacks, and can choose the wrong order."], "caution": "Some of these results are doubtful; see the notes after them.", "structure": {"cell": {"a": 6.902, "c": 11.245}, "sites": [["Mn", "4a", 0, 0, 0.25], ["Zn", "4c", 0, 0, 0], ["Sn", "16l", 0.157, 0.657, 0.1358]], "relaxed_in": "r²SCAN", "starting_structure": "a calculated one from the Alexandria database"}, "values": {"sites": {"Mn": {"Vzz_1e21_V_per_m2": 1.09, "asymmetry": 0.0, "Vzz_axis": "along c (towards a neighbouring Zn)", "isotope": "55Mn", "quadrupole_coupling_size_MHz": 8.68, "highest_NQR_line_MHz": 2.6}, "Zn": {"Vzz_1e21_V_per_m2": -3.63, "asymmetry": 0.0, "isotope": "67Zn", "quadrupole_coupling_size_MHz": 10.7, "highest_NQR_line_MHz": 3.21}, "Sn": {"Vzz_1e21_V_per_m2": 7.97, "asymmetry": 0.83}}}, "ground_state": {"method": "r²SCAN", "program": "dft", "energy_above_hull_meV_per_atom": 138, "magnetic_order": "antiferromagnetic"}, "notes_on_the_results": {"notes": ["By Löwdin's projections, Mn's d orbitals hold 5.72 electrons, and dxy + dx²−y² − (dxz + dyz)/2 − dz² is +0.01, with z along the axis of Vzz. These counts move charge from anions to cations, so they compare only between sites with like neighbours, and to about 0.03 electron. A positive imbalance makes Vzz more positive, but uneven p orbitals, which aren't counted, often outweigh it.", "At Zn and Sn, a coarser mesh of k-points may change the gradient by up to a quarter, or by 0.04 × 10²¹ V/m² where it is small.", "Where the asymmetry is near 1, Vzz's sign and axis say little."]}, "run_times": {"this_property": ["r²SCAN single point with electric field gradients, 2 runs (12 atoms, spin-polarised): 50 s (7×7×7 k-mesh) and 85 s (9×9×9 k-mesh) on 16 vCPUs (Intel Xeon).", "r²SCAN single point (12 atoms, 300 k-points, spin-polarised): 47 s on 16 vCPUs (Intel Xeon).", "Together these used 49 vCPU-minutes."]}}